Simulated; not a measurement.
{"formula": "RbSb2", "space_group": "C2/m", "property": "surface energy and band edges", "of": {"face": "(1 0 0)", "termination": "Rb, with Sb at 0.90 Å beneath it as cut"}, "method": {"name": "r²SCAN+rVV10 on a slab, with HSE06 for the band edges that are marked so", "program": "dft", "known_error": "In our tests on ten faces, ionisation energies were on average 0.4 eV off in HSE06 and 0.8 in r²SCAN, and up to 1.1 and 1.7 too low (MgO), and seven faces' affinities 0.3 and 0.4 eV off on average, and up to 0.9 and 1.2; the surface energy is untested."}, "notes": ["The cut breaks 16.8 Rb–Sb (3.78 to 3.91 Å) bonds per nm², for the two new faces together.", "The slab is bare and stoichiometric. A learned potential (PET-OMat) chose its cut and starting positions, from which r²SCAN+rVV10 relaxed it, with its middle held. A reconstruction may have been missed.", "The values leave out spin–orbit coupling.", "The remaining notes are on the crystal's structure and ground state.", "Without spin–orbit coupling, a narrow gap in r²SCAN+rVV10 of a compound of Sb, Te, Hg or Tl can be too wide as well as too narrow."], "structure": {"cell": {"a": 13.911, "b": 4.166, "c": 8.592, "beta": 105.25}, "sites": [["Rb", "4i", 0.1637, 0, 0.1993], ["Sb", "4i", 0.0968, 0, 0.6093], ["Sb", "4i", 0.4331, 0, 0.1847]], "relaxed_in": "r²SCAN+rVV10", "starting_structure": "a calculated one from the Materials Project", "slab": {"atoms": 18, "thickness_A": 20.1, "surface_cell": {"a": 4.17, "b": 8.59, "gamma": 90.0}}}, "values": {"surface_energy_J_per_m2": 0.26, "ionisation_energy_eV": 2.66, "electron_affinity_eV": 2.04, "ionisation_energy_hse06_eV": 2.81, "electron_affinity_hse06_eV": 1.92, "gap_at_face_eV": 0.62, "tensile_surface_stress_averaged_over_directions_N_per_m": 0.1, "outer_atoms_move_out_from_slab_middle_A": {"Rb": -0.25}}, "ground_state": {"method": "r²SCAN+rVV10", "program": "dft", "energy_above_hull_meV_per_atom": 0, "magnetic_order": "none"}, "run_times": {"this_property": ["The learned potential PET-OMat, first guess at the structure, which DFT may not use (6 atoms): 10 s on 4 vCPUs (AMD EPYC).", "The learned potential PET-OMat, screening and relaxations of candidate slabs, 3 runs (at most 128 atoms): from 18 s (1 face) to 3.1 min (15 faces) on 16 vCPUs, summing to 3.9 min.", "r²SCAN+rVV10 relaxation in a fixed cell, 9 runs (cell with vacuum): from 11 s (12 atoms, 18 k-points, 5 steps) to 2.2 min (24 atoms, 36 k-points, 6 steps) on 16 vCPUs (Intel Xeon), summing to 6.6 min.", "r²SCAN+rVV10 single point, 8 runs: from 12 s (12 atoms, 8 k-points, cell with vacuum) to 24 s (12 atoms, 28 k-points, cell with vacuum) on 4 vCPUs (Intel Xeon), summing to 2.4 min.", "r²SCAN+rVV10 single point, 8 runs: from 23 s (18 atoms, 15 k-points, cell with vacuum) to 1.8 min (24 atoms, 78 k-points, cell with vacuum) on 16 vCPUs (Intel Xeon), summing to 5.3 min.", "r²SCAN+rVV10 single point with band energies, 3 runs (cell with vacuum): from 26 s (18 atoms, 28 k-points, bands at 26 k-points) to 38 s (24 atoms, 21 k-points, bands at 24 k-points) on 16 vCPUs (Intel Xeon), summing to 91 s.", "r²SCAN+rVV10 single point with band energies, 2 runs (6 atoms, bands at 1 k-point): 7 s (96 k-points) and 16 s (80 k-points) on 4 vCPUs (Intel Xeon).", "HSE06 single point with band energies (6 atoms, 80 k-points, bands at 4 k-points): 16 s on 16 vCPUs (Intel Xeon).", "HSE06 single point, 4 runs (cell with vacuum): from 18 s (12 atoms, 8 k-points) to 53 s (18 atoms, 15 k-points) on 16 vCPUs (Intel Xeon), summing to 2.9 min.", "Together these used 5.7 vCPU-hours.", "These runs were for 4 cuts of its faces together."]}}